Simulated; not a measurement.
{"formula": "Ra2SrOsO6", "space_group": "I4/m", "property": "Mössbauer parameters", "of": {"nucleus": "189Os"}, "method": {"name": "r²SCAN", "program": "dft", "known_error": "These runs use the DFT code's usual PAW data, as the ground state did."}, "notes": ["The parameters are for atoms at rest. Velocities are for the γ ray of 36.2 keV. The coupling is eQVzz, for the ground level's tabulated quadrupole moment Q of +860 mb (Stone, IAEA, INDC(NDS)-0833, 2021).", "The hyperfine field rests on the calculated magnetic order, leaves out its orbital and dipolar parts, which can be as large, and isn't given as a value. It has hardly been tested at this nucleus, and may be several times off.", "The isomer shift is against a source of ¹⁸⁹Ir, from the density at the nucleus by a straight line that is fitted to the measured shifts of 5 sites. So few sites, none of them in an alloy, make the known error itself unsure, and three of them are complex ions, which we calculated in salts of our own choice. We haven't compared this nucleus's calculated couplings with measured ones.", "Spin–orbit coupling is left out, which can move the gradients at and beside Os. In our tests it moved some heavy elements' by next to nothing, and Bi's in Bi₂Se₃ by over half.", "The gradients are those of the magnetic state, whose order, uneven filling of the orbitals or slight distortion can give a site a gradient or an asymmetry that the structure's symmetry forbids.", "The gradient at Os depends on how its open d shell is filled, which spin–orbit coupling, left out here, can change. In our tests on four salts of Fe with nearly degenerate d orbitals, the splittings were mostly 1.6 to 3 times too large.", "The remaining notes are on the crystal's structure and ground state.", "Nearly all the compounds of Ra from which the hull is built are copies of like elements' compounds, so a missing competing phase is likelier than usual.", "Without a U, r²SCAN can turn an insulating oxide or halide with moments into a metal.", "The magnetic orders were compared without spin–orbit coupling, which is strong on Os, and can change which is lowest.", "r²SCAN can give a metal moments that are too large, or that the real one lacks, and can choose the wrong order."], "caution": "The crystal's structure or ground state is in some doubt; see the notes after the results.", "structure": {"cell": {"a": 6.116, "c": 8.649}, "sites": [["Ra", "4d", 0, 0.5, 0.25], ["Sr", "2a", 0, 0, 0], ["Os", "2b", 0, 0, 0.5], ["O", "4e", 0, 0, 0.2778], ["O", "8h", 0.2754, 0.2801, 0]], "relaxed_in": "r²SCAN", "starting_structure": "a guess, made by putting other elements into another crystal's structure, with its cell estimated from like compounds, by learned potentials and a fit to DFT's volumes"}, "values": {"sites": {"Os": {"isomer_shift_mm_per_s": -1.07, "quadrupole_coupling_mm_per_s": -8.51, "Vzz_1e21_V_per_m2": -11.9, "asymmetry": 0.03, "Vzz_axis": "at 54° to its shortest bond (to O)", "contact_hyperfine_field_T": null}}}, "ground_state": {"method": "r²SCAN", "program": "dft", "energy_above_hull_meV_per_atom": 0, "magnetic_order": "antiferromagnetic"}, "notes_on_the_results": {"notes": ["At Os the calculation gives a contact hyperfine field of size 73.5 T.", "By Löwdin's projections in the DFT code, Os's d orbitals hold 5.58 electrons, and dxy + dx²−y² − (dxz + dyz)/2 − dz² is −0.13, with z along the axis of Vzz. These counts move charge from anions to cations, so they compare only between sites with like neighbours, and to about 0.03 electron. A positive imbalance makes Vzz more positive, but uneven p orbitals, which aren't counted, often outweigh it.", "The remaining notes are on the crystal's structure and ground state.", "The crystal's structure is within 0.1 Å of space group Fm-3m.", "In its magnetic order, a distortion strains the crystal by up to 0.2% and shifts atoms by up to 0.02 Å, which is averaged out in the structure that is given.", "Spin–orbit coupling takes the ground state's density of states at the Fermi level from 0.55 to 0.41 per eV per atom."]}, "run_times": {"this_property": ["r²SCAN single point with electric field gradients (20 atoms, 648 k-points, spin-polarised): 7.8 min on 16 vCPUs (Intel Xeon).", "r²SCAN single point with electric field gradients on a coarser k-mesh as a check (20 atoms, 256 k-points, spin-polarised): 2.2 min on 16 vCPUs (Intel Xeon).", "r²SCAN single point (20 atoms, 256 k-points, spin-polarised): 59 s on 16 vCPUs (AMD EPYC).", "Together these used 2.9 vCPU-hours."]}}